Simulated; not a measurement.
{"formula": "CaZrRh", "space_group": "P4/nmm", "property": "orbital make-up of the electronic states", "method": {"name": "r²SCAN, with Löwdin's projections of the states", "program": "our DFT code", "known_error": "In our tests on 61 crystals, our DFT code and VASP agreed within 0.05 eV on a centre and 1 point on a share nine times in ten, but another choice of orbitals often changes a share by 10 to 60% of itself, and typically moves a centre by 0.1 eV, or by 0.3 for an early metal's d and 0.7 for a metal's p."}, "notes": ["Our DFT code projects the states on free atoms' orbitals, made orthogonal by Löwdin's method, and our own script averages over energy, so counts and shares are approximate.", "A shell's centre is the mean energy of the middle 80% of its filled states, over all its element's atoms, and its marks are the means around their 10% and 90% points. Its count includes its share of the bonds, so a formally empty shell has one too.", "Energies are from the Fermi level, and states are counted down to −12 eV, or −17 for Zr 4d. A shell may have gaps between its marks, so its centre is a mean and needn't be a level. Weight in a distant band can pull a mark far out, and the centre too.", "Densities of states are of both spins, and are converged to about 5%, except beside narrow peaks and in dips. Those at the Fermi level are averaged over about 0.1 eV, so beside a steep edge they take in its tail.", "The rest of the states lies in shells that aren't named, such as most elements' outer s, or in no orbital, as between the atoms. Most metals' empty p shells aren't projected on, so their neighbours' counts and shares take in part of that weight.", "The empty d shell of Ca is projected on for the shares, and not for the counts.", "The d shell of Ca is wide enough to take in part of the neighbours' states, so its weight at the Fermi level can be too high."], "values": {"filled_shells": {"Zr 4d": {"electrons_per_atom": 3.1, "centre_eV": -2.23, "lower_mark_eV": -3.7, "upper_mark_eV": -0.3}, "Rh 4d": {"electrons_per_atom": 8.5, "centre_eV": -2.82, "lower_mark_eV": -3.6, "upper_mark_eV": -2.1}}, "states_at_the_fermi_level_per_eV_per_atom": 1.09, "mean_states_per_eV_per_atom_in_ranges_from_the_fermi_level": {"−1.5 to 0 eV": 0.64, "−0.3 to 0 eV": 0.84, "0 to 0.3 eV": 1.1, "0 to 1.5 eV": 0.67}, "shares_at_the_fermi_level_percent": {"Zr 4d": 47, "Ca 3d": 17, "Rh 4d": 12, "the rest": 24}, "states_at_the_fermi_level_per_eV_per_atom_of_its_element": {"Ca 3d": 0.57, "Zr 4d": 1.52, "Rh 4d": 0.39}}, "structure": {"origin_choice": 2, "cell": {"a": 4.591, "c": 7.048}, "sites": [["Ca", "2c", 0.25, 0.25, 0.3705], ["Zr", "2a", 0.75, 0.25, 0], ["Rh", "2c", 0.25, 0.25, 0.8117]], "relaxed_in": "r²SCAN", "starting_structure": "a calculated one from the Alexandria database"}, "ground_state": {"method": "r²SCAN", "program": "our DFT code", "energy_above_hull_meV_per_atom": 67, "magnetic_order": "none"}, "notes_on_the_results": {"notes": ["Within 1.5 eV of the Fermi level the density of states, per eV and atom and averaged over about 0.1 eV, is highest (1.22) at the upper end of that range. Within 1.5 eV of the Fermi level it is lowest (0.28) at +1.25 eV."]}, "run_times": {"this_property": ["Our DFT code, r²SCAN single point with density of states, 2 runs (6 atoms, 320 k-points, 1,960-point k-mesh for the density of states): 35 to 41 s each on 4 vCPUs (AMD EPYC).", "Of these, the runs added for the analysis of the shells (methods run: r²SCAN) used 2.3 vCPU-minutes.", "Of these, the runs added for the analysis of the Fermi level (methods run: r²SCAN) used 2.7 vCPU-minutes.", "A calculation may also rest on runs that weren't added for it."]}}